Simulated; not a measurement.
{"formula": "WNi5Pt6", "space_group": "Immm", "property": "electric field gradients and quadrupole couplings", "method": {"name": "r²SCAN", "program": "our DFT code", "known_error": "These runs use our DFT code's usual PAW data, as the ground state did."}, "notes": ["The gradients are for atoms at rest. Vzz is the tensor's principal value of largest size. A coupling is the size of eQVzz/h, for the isotope's tabulated quadrupole moment Q (Stone, IAEA, INDC(NDS)-0833, 2021). A site's number counts its element's sites in the structure's order.", "Spin–orbit coupling is left out, which can move the gradients at and beside W and Pt. In our tests it moved some heavy elements' by next to nothing, and Bi's in Bi₂Se₃ by over half.", "The gradients are those of the magnetic state, whose order, uneven filling of the orbitals or slight distortion can give a site a gradient or an asymmetry that the structure's symmetry forbids. Where it makes a site's atoms differ, the largest is given. An NQR line leaves out the hyperfine field of that order, which would split it.", "The remaining notes are on the crystal's structure and ground state.", "r²SCAN can give a metal moments that are too large, or that the real one lacks, and can choose the wrong order."], "caution": "Some of these results are doubtful; see the notes after them.", "structure": {"cell": {"a": 3.829, "b": 7.291, "c": 11.562}, "sites": [["W", "2a", 0, 0, 0], ["Ni", "2d", 0.5, 0, 0.5], ["Ni", "4i", 0, 0, 0.3319], ["Ni", "4j", 0.5, 0, 0.1584], ["Pt", "4h", 0, 0.2442, 0.5], ["Pt", "8l", 0, 0.2521, 0.1681]], "relaxed_in": "r²SCAN", "starting_structure": "a calculated one from the Alexandria database"}, "values": {"sites": {"W": {"Vzz_1e21_V_per_m2": -2.53, "asymmetry": 0.36}, "Ni1": {"Vzz_1e21_V_per_m2": -8.44, "asymmetry": 0.14, "isotope": "61Ni", "quadrupole_coupling_size_MHz": 33.1, "highest_NQR_line_MHz": 16.6}, "Ni2": {"Vzz_1e21_V_per_m2": 4.8, "asymmetry": 0.96, "isotope": "61Ni", "quadrupole_coupling_size_MHz": 18.8, "highest_NQR_line_MHz": 10.8}, "Ni3": {"Vzz_1e21_V_per_m2": 2.36, "asymmetry": 0.89, "isotope": "61Ni", "quadrupole_coupling_size_MHz": 9.23, "highest_NQR_line_MHz": 5.19}, "Pt1": {"Vzz_1e21_V_per_m2": 7.1, "asymmetry": 0.54, "Vzz_axis": "along b"}, "Pt2": {"Vzz_1e21_V_per_m2": 7.45, "asymmetry": 0.15, "Vzz_axis": "at 48° to its shortest bond (to Ni)"}}}, "ground_state": {"method": "r²SCAN", "program": "our DFT code", "energy_above_hull_meV_per_atom": 0, "magnetic_order": "ferrimagnetic"}, "notes_on_the_results": {"notes": ["By Löwdin's projections in our DFT code, Pt1's d orbitals hold 8.94 electrons, and dxy + dx²−y² − (dxz + dyz)/2 − dz² is −0.01, with z along the axis of Vzz; Pt2's d orbitals hold 8.98 electrons, and dxy + dx²−y² − (dxz + dyz)/2 − dz² is −0.04, with z along the axis of Vzz. These counts move charge from anions to cations, so they compare only between sites with like neighbours, and to about 0.03 electron. A positive imbalance makes Vzz more positive, but uneven p orbitals, which aren't counted, often outweigh it.", "The gradient at Pt1 and Pt2 is what is left of large parts that cancel.", "The gradient at Ni1, Ni2 and Ni3 is less sure than the known error says. In our repeats of gradients over 0.3 × 10²¹ V/m² that passed our other checks, our DFT code's and VASP's sizes differed by over a quarter at 17 of 48 sites of Ni, against 4% of the sites of most other elements.", "At W, Ni1, Ni2 and Ni3, a coarser mesh of k-points may change the gradient by up to a quarter, or by 0.04 × 10²¹ V/m² where it is small.", "We haven't compared a gradient at W, Pt1 and Pt2 with measurement, so the known error doesn't cover it.", "Where the asymmetry is near 1, Vzz's sign and axis say little."]}, "run_times": {"this_property": ["Our DFT code, r²SCAN single point with electric field gradients (12 atoms, 1,152 k-points, spin-polarised): 3.0 min on 16 vCPUs (Intel Xeon).", "Our DFT code, r²SCAN single point with electric field gradients on a coarser k-mesh as a check (12 atoms, 540 k-points, spin-polarised): 87 s on 16 vCPUs (Intel Xeon).", "Our DFT code, r²SCAN single point (12 atoms, 540 k-points, spin-polarised): 68 s on 16 vCPUs (AMD EPYC).", "Together these used 89 vCPU-minutes."]}}